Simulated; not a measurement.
{"fragment": "CH2CH2I", "formula": "C2H4I", "covered_by": "CH2CHCHCH2*, 2 in the cell, or 1.8 a nm²", "face": "Mo(110)", "about": "Part of a network of reactions for the thermal atomic layer deposition of Mo on itself. The slab was cut from the crystal at rev-vdW-DF2's lattice (a = 3.149 Å), and is 6.7 Å thick, with its lowest 50% of atoms held. In rev-vdW-DF2's tests of this slab with Cl, CO and an adatom, a finer k-mesh than the energies' moved an energy of adsorption by up to 0.03 eV (1.5%), a wider cell (where the site was the same) by 0.02 eV (0.8%), and more held layers by 0.02 eV (0.9%), where the percentages are of those energies' mean size. ", "method": "Plane-wave PAW DFT in our DFT code. rev-vdW-DF2 made the structures and vibrations, from starts that learned potentials proposed, and r²SCAN+rVV10, optB88-vdW and RPBE are single points on those structures. optB88-vdW is close kin to rev-vdW-DF2, so their agreement shows little. RPBE has no dispersion, so it binds large fragments too weakly, to the slab and to each other. A star marks what is adsorbed. Energies are electronic, with no zero-point energy unless they say so. PET-MAD ran with D3 dispersion. The slab is Mo64, with its lowest 32 atoms held, in a cell of 1.12 nm² by 25 Å, with a dipole correction. Its k-mesh is 2×2 shifted for structures and 3×3 for energies, which are extrapolated from a Gaussian smearing of 0.2 eV. Each energy had a search for lower electronic states. rev-vdW-DF2's also tested for a magnet, and the other methods have spin only where it found one. In a bond or a structure the slab's atoms are marked (s) and the layer's (l), and z is from the slab's highest atom under the layer alone. Atoms count as bonded within 1.22 times the sum of their covalent radii plus 0.1 Å, and hollows of different stacking aren't told apart. Wavenumbers are with the slab held still, so by the reduced mass the stretch of a bond to one of its atoms is too low, by up to about half where that atom is much the lighter. The layer is held still too, so the stretch of a heavy atom's bond to one of its light atoms can be several times too low. The layer's copies are spectators, and whatever the equation names is added to them. Every structure has that same count, which stay whole on the slab but are arranged anew, and its energy is taken against the layer alone, as its own search arranged it, which needn't be the lowest way. What is added can squeeze the spectators into the rest of a small cell, which can cost more than on a wide face at this coverage. Only a metal atom that is added, bare or in a complex, may bond to spectators, and not if one of its ligands is their like. Any other bond to one counts as another species, and so as another step. Whether such a layer would form, or last at a process's temperature, isn't tested here.", "the_layer_alone_in_rev-vdW-DF2": {"copies_by_their_bonds": {"C to 2 Mo (×4); H to 1 Mo": 1, "C to 1 Mo; C to 2 Mo (×2); C to 3 Mo; H to 1 Mo (×2)": 1}}, "known_errors": ["Against 9 binding energies of H, O and small molecules on Ru, Rh and Ir, derived from measurements, the mean absolute error was 0.33 eV (29% of the mean size) in rev-vdW-DF2, 0.49 (43%) in r²SCAN+rVV10, 0.33 (29%) in optB88-vdW and 0.29 (25%) in RPBE. In rev-vdW-DF2, all of them were too strong. RPBE's error is mostly that of NH₃ and two alkanes, which it binds too weakly or not at all. In rev-vdW-DF2, 7 differences between them of over 0.2 eV (0.61 on average) were 25% off, and 100% had the right sign. So rev-vdW-DF2 missed our pass mark (0.2 eV and 25%, with differences under 50% off and 85% right in sign). Trends between faces are barely tested. No measured case had a halogen, a precursor or a large ligand, or was on Mo or a compound.", "That check is of clean faces. Among spectators only two values were checked, water's binding among O on Ru and CO's barrier to burning among O on Rh (with 0.44 of a layer, against the measured 0.5), and the mean absolute error was 0.18 eV (20% of the mean size) in rev-vdW-DF2, 0.33 (37%) in r²SCAN+rVV10, 0.18 (21%) in optB88-vdW and 0.27 (30%) in RPBE. These are too few for a pass.", "A lower arrangement may exist. A fragment that is no step's reactant has seldom had such a start.", "Of 161 random states and tops on covered faces, a search twice as long from another seed found one lower by over 0.1 eV for 29 (18%), by 1.12 eV at most, and only a higher one for 25. It found one for 1 of the 2 that had none.", "In 14 random cases with no spin in the narrower cells, VASP's r²SCAN+rVV10 gave the saddles' heights over their two ends within 0.008 eV of this program's on average (1.0% of their mean size), and 0.04 eV at worst."], "search": "The learned potential PET-MAD relaxed 72 starts, and then 48 changes to the lowest. Some were set aside, as it broke up (16 starts); it bonded to a spectator (7 starts). Another learned potential relaxed the lowest again. DFT relaxed 5 of the proposed structures.", "reaction": "2 CH4(g) + HI(g) → CH2CH2I* + 2.5 H2(g)", "its_energy_eV": {"covered": {"rev-vdW-DF2": 0.29, "r²SCAN+rVV10": 0.29, "optB88-vdW": 0.31, "RPBE": 1.85, "range": "1.56 eV, 228% of their mean size (0.02 eV without RPBE)", "signs": "agree"}}, "in_rev-vdW-DF2": {"bonded": "C to 2 Mo; H to 1 Mo; I to 2 Mo", "bonds_to_the_slab_Å": {"C1–Mo(s)": [2.31, 2.54], "H3–Mo(s)": [2.15], "I7–Mo(s)": [2.8, 2.8]}, "own_bonds_Å": {"C1–H2": 1.11, "C1–H3": 1.13, "C1–C4": 1.48, "C4–H5": 1.1, "C4–H6": 1.1, "C4–I7": 2.35}, "bader_charge_e": -0.62, "bader_charges_e": {"C1": -0.35, "H2": -0.0, "H3": -0.06, "C4": -0.12, "H5": 0.02, "H6": 0.03, "I7": -0.14}, "work_function_eV": {"the_layer_alone": 3.86, "with_it": 3.54}, "wavenumbers_cm-1": "51 64 105 118 193 231 308 404 426 701 929 978 1039 1058 1235 1289 1397 2599 2810 2960 3048", "to_the_nearest_spectators_Å": ["I7–H(l) 2.87", "I7–H(l) 3.83"], "structure_Å": "C1 0.00 0.00 1.91; H2 -0.86 -0.68 2.10; H3 -0.43 1.05 1.99; C4 0.94 -0.21 3.04; H5 0.83 0.45 3.91; H6 1.08 -1.26 3.32; I7 3.09 0.39 2.31; Mo(s) 0.60 -0.99 -0.09; Mo(s) -0.29 1.53 -0.10; Mo(s) 3.35 -1.00 -0.10; Mo(s) 2.44 1.61 -0.12; H(l) 5.72 1.50 2.03; H(l) 4.35 -3.19 2.82"}, "notes": ["So that value says nothing of the layer's effect, and isn't given."], "doubts": ["Some of these results are doubtful; see the notes after them."], "notes_on_the_results": {"doubts": ["In rev-vdW-DF2 3 of 5 starts of CH2CH2I* didn't stay as they were. The lowest of those became C2H4* + I*, 1.58 eV below the given state, which may be short-lived."]}, "run_times": ["a search for a fragment's layers with the learned potential PET-MAD (114 atoms): 840 s on 16 vCPUs (AMD EPYC).", "anneals by molecular dynamics, and relaxations with a learned potential, and not DFT (84 atoms): 120 s on one shared H100.", "relaxations with a learned potential, and not DFT, 2 runs (84 to 91 atoms): 2 to 4 s each on one shared H100.", "rev-vdW-DF2 relaxation of a slab in our DFT code, 9 runs (84 to 91 atoms): 75 to 1,410 s each on 16 vCPUs (AMD EPYC, Intel Xeon).", "rev-vdW-DF2 single point on a slab in our DFT code, with a search for lower electronic states, 3 runs (84 to 91 atoms): 36 to 288 s each on 16 vCPUs (AMD EPYC).", "a search for a fragment's poses with the learned potential PET-MAD (71 atoms): 497 s on 16 vCPUs (AMD EPYC).", "a search for a fragment's poses among spectators with the learned potential PET-MAD (91 atoms): 284 s on 16 vCPUs (AMD EPYC).", "r²SCAN+rVV10 single point on a slab in our DFT code, with a search for lower electronic states, 2 runs (84 to 91 atoms): 217 to 249 s each on 16 vCPUs (AMD EPYC, Intel Xeon).", "optB88-vdW single point on a slab in our DFT code, with a search for lower electronic states, 2 runs (84 to 91 atoms): 94 to 125 s each on 16 vCPUs (AMD EPYC, Intel Xeon).", "RPBE single point on a slab in our DFT code, with a search for lower electronic states, 2 runs (84 to 91 atoms): 46 to 63 s each on 16 vCPUs (AMD EPYC, Intel Xeon).", "rev-vdW-DF2 force constants of an adsorbate by finite differences in our DFT code, 2 runs (91 atoms): 550 to 1,045 s each on 16 vCPUs (Intel Xeon)."]}